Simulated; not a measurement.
{"formula": "V2O5", "space_group": "Cc", "property": "point defect", "of": {"defect": "Si on V's site", "site": ["V", "4a", 0, 0.1266, 0]}, "method": {"name": "DD-RSH-CAM supercell at one k-point, with the atoms held where r²SCAN left them after a search in PBEsol (or, for a state with two separate holes, where PBEsol+U then moved them), and corrected for its size", "program": "VASP 6.6.1, with our DFT code for the band gap and the permittivities, and pydefect 0.10.1 for the correction", "known_error": "Four deep acceptors' levels were 0.4 to 1.2 eV deeper than measured. No level for a second hole on a separate O was checked against measurement."}, "notes": ["VASP then ran DD-RSH-CAM on three of the defect's structures and on the perfect cell, with the atoms held. Those are the states that were stable in r²SCAN or might become so, and the hybrid hasn't tested any other charge. The valence-band top is the perfect cell's highest level, moved by r²SCAN's step from its k-point to the true top, and the gap of 4.2 eV is DD-RSH-CAM's by our DFT code. DD-RSH-CAM's share of exact exchange falls from 100% at short range to 19% at long range, which is the inverse of the crystal's electronic permittivity, and is half way between at 0.4 Å. Where a band edge is made of d levels whose shell isn't full, DD-RSH-CAM's gap can be far too wide: by 1 to 3 eV in the monoxides from MnO to NiO (Liu et al., 2020, J. Phys.: Condens. Matter 32, 015502). In our tests it is 0.7 eV too wide in TiO₂, whose shell is empty, and in LiCoO₂, whose cobalt has no moment, it is 6.5 eV where HSE06 gives 4.2.", "The remaining notes are on the crystal's structure and ground state.", "The gap in r²SCAN is typically 20 to 30% too narrow, by our tests."], "caution": "Some of these results are doubtful; see the notes after them.", "values": {"host_band_gap_eV": 4.22, "stable_charges": [1, 0, -1], "further_charges_may_be_stable": true, "transition_levels": [{"charges": "+1/0", "above_valence_band_eV": 1.4, "below_conduction_band_eV": 2.81}, {"charges": "0/-1", "above_valence_band_eV": 1.64, "below_conduction_band_eV": 2.58}]}, "structure": {"cell": {"a": 7.603, "b": 7.31, "c": 7.568, "beta": 116.41}, "sites": [["V", "4a", 0, 0.1266, 0], ["V", "4a", 0.2024, 0.2708, 0.7061], ["O", "4a", 0.1191, 0.2632, 0.9038], ["O", "4a", 0.1623, -0.0197, 0.1732], ["O", "4a", 0.3306, 0.5039, 0.3222], ["O", "4a", 0.3906, 0.245, 0.6119], ["O", "4a", 0.5167, 0.1575, 0.0203]], "relaxed_in": "r²SCAN", "starting_structure": "a calculated one from the Open Quantum Materials Database"}, "ground_state": {"method": "r²SCAN", "program": "our DFT code", "energy_above_hull_meV_per_atom": 15, "magnetic_order": "none"}, "notes_on_the_results": {"notes": ["Charges from +3 to −1 were calculated, in a supercell of 70 atoms whose images lie 10.5 Å apart. There, at one mean-value k-point, away from Γ, VASP relaxed 15 defect structures with PBEsol, and then, with r²SCAN, the best at each charge that the defect held. A relaxation stops, often at its first step in the second functional, once it is predicted to gain under 4 meV more in the first or 8 meV in the second, and that gain is counted. One that runs out of steps may have up to 50 meV left. The size correction (after Kumagai and Oba) uses a static permittivity of 16 to 34 by axis. Of two sites it is on the one that is lowest at a charge of −1, by 1.03 eV in PBEsol. Its other charges were started only there, and on another site its levels may differ.", "At a charge of +1, DD-RSH-CAM was also run on a state with two holes on separate O atoms and parallel spins, which PBEsol and r²SCAN seldom keep. For its structure, VASP relaxed the state at a charge of 0 in PBEsol with a Hubbard U of 7 eV on O's 2p shell. It then started a second hole on each of two likely O atoms nearby, in turn, and kept the lowest result. The atoms' moves as that hole settled were added to the structure that the hybrid has at 0, and the atoms were held there. No energy here includes the U. With its holes 2.7 Å apart, and both 1.7 Å from the defect, it lies 0.39 eV below the search's own state at a charge of +1, and so is the one that counts. The search's state has no spin, and holds both holes in an O–O bond of 1.58 Å, a peroxide. The search may have missed a peroxide on another pair of O atoms that is lower than either state. That would put the second hole's level further above the valence-band top, and could leave the charge between the two levels unstable. The separate holes were calculated on no other pair of O atoms, nor with opposed spins, so a state with two holes may lie lower than any here. Nor was a third hole started on a further O, which might add a level.", "As the Fermi level rises through the gap, the defect's charge goes from +1 to 0, then −1. (+1/0) lies 1.40 eV above the valence-band top and 2.81 eV below the conduction-band bottom. (0/−1) lies 1.64 eV above the valence-band top and 2.58 eV below the conduction-band bottom.", "Counting from the valence-band top, the study from r²SCAN's energies, in HSE06's gap of 3.0 eV, has (+1/0) unsettled at 0.17 eV; (0/−1) at 0.74 eV. That puts (0/−1) 2.24 eV below HSE06's conduction-band bottom. That study's energy at a charge of 0 isn't plain r²SCAN's, whose self-interaction tends to spread a carrier. The trapped hole's energy is taken from its orbital, as calculated in the same structure without that carrier. That study's figures are by VASP.", "At a charge of −1, it has 4 O at 1.62 to 1.65 Å, where V had 4 O at 1.68 to 1.72 Å. At a charge of 0, with one unpaired electron and 57% of the atoms' spin on one O, it has 4 O at 1.61 to 1.65 Å, where V had 4 O at 1.68 to 1.72 Å. At a charge of +1, with two unpaired electrons and 61% of the atoms' spin on two O, it has 4 O at 1.59 to 1.72 Å, where V had 4 O at 1.68 to 1.72 Å.", "At a charge of +1, DD-RSH-CAM leaves a force of 2.6 eV/Å, net of any in the perfect cell, on an atom, so that state might gain up to some tenths of an eV by relaxing. With self-interaction taken out, the study in r²SCAN traps a hole 0.74 eV from the valence-band top, at a charge of 0. Methods can differ by half an eV or more on such a carrier, even on one structure.", "Except in the state with two separate holes, each charge's spin was chosen at a k-point that splits degenerate levels, and in PBEsol unless another came close there, so a higher one may be the true one. Only the nearest neighbours are listed, so longer bonds may be left out.", "In the study in r²SCAN, the defect traps its first hole 0.38 eV more deeply than the perfect crystal does, and in the hybrid it binds its second 0.24 eV less deeply than its first. So the last hole at a charge of +1 may be bound hardly more deeply, if at all, than one that traps itself in the perfect crystal: it may belong or pass to the host, and that charge may not be stable.", "The remaining notes are on the crystal's structure and ground state.", "The crystal lies 15 meV per atom above another structure of this formula, one from our own calculations in space group P4/n."]}, "run_times": {"this_property": ["Our DFT code, r²SCAN DFPT permittivity and Born charges with their ground state (14 atoms, 100 k-points, further k-points of its own for the field's response): 16 s on 16 vCPUs (AMD EPYC).", "Our DFT code, RPA@r²SCAN dielectric matrix at one q-point with its ground state (14 atoms, 3 k-points, 786 empty bands, 150 eV screening cutoff): 14 s on 16 vCPUs (AMD EPYC).", "Our DFT code, DD-RSH-CAM single point (14 atoms, 63 k-points): 2.1 min on 16 vCPUs (AMD EPYC).", "Our DFT code, DD-RSH-CAM's screened stand-in single point with band energies (14 atoms, 63 k-points, bands at 2 k-points): 86 s on 16 vCPUs (AMD EPYC).", "Our DFT code, r²SCAN single point (14 atoms, 63 k-points): 11 s on 4 vCPUs (AMD EPYC).", "Our DFT code, HSE06 single point with band energies (14 atoms, 63 k-points, bands at 2 k-points): 73 s on 16 vCPUs (AMD EPYC).", "Our DFT code, r²SCAN single point with band energies (14 atoms, 96 k-points, bands at 4 k-points): 15 s on 4 vCPUs (AMD EPYC).", "Our DFT code, r²SCAN DFPT Γ-point phonons, permittivity and Born charges with their ground state (14 atoms, 100 k-points, further k-points of its own for the field's response): 50 s on 16 vCPUs (AMD EPYC).", "pydefect, finite-size charge corrections, 25 runs: 2 to 3 s each on 4 vCPUs, summing to 60 s.", "Its runs, timed or not, include those on the perfect crystal, and the semilocal search for the defect's structures."]}}